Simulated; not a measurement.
{"formula": "Na4SnO3", "space_group": "Cc", "property": "spin–orbit splittings at the band edges", "method": {"name": "r²SCAN with spin–orbit coupling", "program": "dft", "known_error": "In our tests on 11 semiconductors with no atom heavier than tellurium, r²SCAN's split-off energies were typically 5% under the measured ones (in Carrier and Wei, arXiv:cond-mat/0403409), while its gaps are usually too narrow, and its spin splittings have had only one test against measurement (Sakano et al., arXiv:1205.3005)."}, "notes": ["The bands, and so the gap, were made self-consistent with spin–orbit coupling, with no atom moved.", "Coordinates of k are in the reciprocal axes of the conventional cell.", "The remaining notes are on the crystal's structure and ground state.", "The gap in r²SCAN is typically 20 to 30% too narrow, by our tests."], "values": {"r²SCAN_gap_without_the_coupling_eV": 2.13, "r²SCAN_gap_with_the_coupling_eV": 2.13, "valence_top_at": "Γ", "conduction_bottom_at": "zone-boundary point k = (0.5, 0.5, −0.5)", "valence_spin_splitting_meV": 0, "valence_spin_splitting_coefficient_α_eV_Å": 0.07, "conduction_spin_splitting_meV": 0, "conduction_spin_splitting_coefficient_α_eV_Å": "under 0.05"}, "structure": {"cell": {"a": 5.785, "b": 16.627, "c": 5.852, "beta": 110.08}, "sites": [["Na", "4a", 0, 0.0338, 0], ["Na", "4a", 0.017, 0.4565, 0.0328], ["Na", "4a", 0.0184, 0.2467, 0.0049], ["Na", "4a", 0.4681, 0.3591, 0.0601], ["Sn", "4a", 0.0209, 0.3574, 0.5039], ["O", "4a", 0.222, 0.3396, 0.283], ["O", "4a", 0.2541, 0.4343, 0.7408], ["O", "4a", 0.2773, 0.0623, 0.7907]], "relaxed_in": "r²SCAN", "starting_structure": "a calculated one from the Materials Project"}, "ground_state": {"method": "r²SCAN", "program": "dft", "energy_above_hull_meV_per_atom": 0, "magnetic_order": "none"}, "notes_on_the_results": {"notes": ["Without the coupling, neither edge is a threefold level that lies clear of the other bands, so no split-off energy is given.", "Spins at the valence edge: the band's two branches lie within 1 meV of each other. Near Γ they part by 2αk, with a linear coefficient α of 0.07 eV Å along [0 1 0] and next to nothing across it. The spins keep mostly to one axis, roughly along [1 0 1]. Their component along it makes up 92% of their squared length, with each direction of k weighted by its splitting squared. Rashba's pattern makes up 76% of the spins' squared length, with the same weights.", "Spins at the conduction edge: the band's two branches lie within 1 meV of each other. Near the zone-boundary point k = (0.5, 0.5, −0.5) they have no splitting that is linear in k, or one with a coefficient under 0.05 eV Å. The fit gives about 0.007, which is too small to be resolved here."]}, "run_times": {"this_property": ["r²SCAN+SOC single point with band energies (16 atoms, 40 k-points, with a search for the band edges over many further k-points): 48 s on 16 vCPUs (AMD EPYC)."]}}